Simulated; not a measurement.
{"formula": "KFeSe2", "space_group": "C2/c", "property": "relaxed structure and formation energy", "method": {"name": "r²SCAN+rVV10", "program": "dft", "known_error": "On compounds with a large volume per atom in our tests, it missed measured formation enthalpies by 0.06 eV per atom and volumes by 1.7% on average. Its competing phases and elements may have used any of our builds. Put on one zero, their energies agreed within 0.13 meV per atom in nine of ten, but about one magnetic run in fifty ended in another state."}, "notes": ["A learned potential took the relaxation's first steps, and DFT finished it. No distortion of lower symmetry was looked for, except any that an order of spins or orbitals brings, so the crystal may be unstable against one.", "The hull is built from a list of measured and predicted phases of these elements, in the same method. Most of those were relaxed by a learned potential and then loosely by DFT, which in a few left the potential's cell as it was.", "In our tests the cohesive energies of 22 transition metals missed by 0.4 eV per atom on average, and a compound carries its elements' errors in proportion.", "The formation energy is relative to bcc K, ferromagnetic bcc Fe and trigonal Se.", "Our list of phases has no other structure of this formula, so none was compared.", "Without a U, the gap in r²SCAN+rVV10 of a compound with moments on an open d shell can be several times too narrow.", "r²SCAN+rVV10 can choose the wrong magnetic order, or give one to a crystal that really has none."], "structure": {"cell": {"a": 7.244, "b": 11.594, "c": 5.636, "beta": 113.94}, "sites": [["K", "4e", 0, 0.1382, 0.25], ["Fe", "4e", 0, 0.5037, 0.25], ["Se", "8f", 0.2027, 0.3855, 0.1116]], "relaxed_in": "r²SCAN+rVV10", "before_relaxation": {"source": "a calculated one from the Materials Project", "space_group": "C2/c", "cell": {"a": 7.334, "b": 11.481, "c": 5.55, "beta": 112.39}, "sites": [["K", "4e", 0, 0.1369, 0.25], ["Fe", "4e", 0, 0.5039, 0.25], ["Se", "8f", 0.1997, 0.3855, 0.1053]]}}, "values": {"formation_energy_eV_per_atom": -0.909, "energy_above_hull_meV_per_atom": 0, "cohesive_energy_eV_per_atom": 3.72, "band_gap_eV": 1.05, "gap_is_direct": false, "least_direct_gap_eV": 1.21, "density_g_per_cm3": 3.88, "volume_Å3_per_atom": 27.04, "magnetic_order": "antiferromagnetic", "kind_of_order_is_decided_in_this_method": true, "net_moment_μB_per_formula_unit": 0.0, "dimensions_of_bonding": 3, "is_polar": false, "nearest_neighbours_Å": {"Fe–Se": 2.35, "K–Se": 3.37}, "neighbours": {"K": "8 Se (2 at 3.37, 2 at 3.45 and 4 at 3.53 Å)", "Fe": "4 Se (2 at 2.35 and 2 at 2.36 Å) and 2 Fe at 2.82 Å [FeSe₄ tetrahedron, angles 107 to 114°]", "Se": "2 Fe at 2.35 and 2.36 Å (73° apart) and 4 K (1 at 3.37, 1 at 3.45 and 2 at 3.53 Å)"}, "shortest_distances_of_other_pairs_Å": {"K–Fe": 3.93}, "lowest_mixture_of_other_formulas": [{"formula": "KFe2Se3", "space_group": "Cmcm", "share_of_atoms": 0.562, "formation_energy_eV_per_atom": -0.758, "structure_is_from": "the Materials Project"}, {"formula": "K3Fe2Se4", "space_group": "Pnma", "share_of_atoms": 0.281, "formation_energy_eV_per_atom": -1.02, "structure_is_from": "the Materials Project"}, {"formula": "K2Se3", "space_group": "Cmc2_1", "share_of_atoms": 0.156, "formation_energy_eV_per_atom": -0.957, "structure_is_from": "the Materials Project"}], "energy_above_that_mixture_meV_per_atom": -46}, "measured": ["The measured ordered moment of its Fe atoms is 3 ± 0.2 μB (quoted by Li et al., Physical Review B, 2021). The order that was measured isn't listed here, so this moment says nothing for or against the calculated order.", "The measured Néel temperature is 310 K (quoted by Seidov et al., Physical Review B, 2016).", "An ordered moment that is measured by neutrons includes the orbital part, and in an antiferromagnet is lowered by zero-point fluctuations of the spins, while a calculated one is the spin within a sphere."], "notes_on_the_results": {"notes": ["Through its 4 Se, Fe shares edges with 2 Fe. That count leaves out K.", "The relaxed crystal is itself among the listed phases, one from the Materials Project, and the Materials Project or the COD lists a sample in its space group.", "The band gap is indirect, from a point near k = (0.07, 0, −0.48) to the zone-boundary point k = (0, 1, 0). The least direct gap lies at a point near k = (0.15, 0, −0.46). Here k is in the reciprocal axes of the conventional cell."]}, "run_times": {"relaxation_and_ground_state": ["r²SCAN+rVV10 single point, 3 runs (8 atoms): from 12 s to 19 s (both of those: 48 k-points, spin-polarised) on 4 vCPUs (AMD EPYC), summing to 44 s.", "r²SCAN+rVV10 single point, 26 runs (spin-polarised): from 10 s (8 atoms, 216 k-points, light settings) to 34 s (16 atoms, 126 k-points, light settings) on 16 vCPUs (AMD EPYC), summing to 7.8 min.", "r²SCAN+rVV10 relaxation, 4 runs (spin-polarised): from 14 s (8 atoms, 48 k-points, 6 steps) to 36 s (16 atoms, 48 k-points, 9 steps) on 16 vCPUs (AMD EPYC), summing to 90 s.", "r²SCAN+rVV10 single point (8 atoms, 48 k-points, spin-polarised): 34 s on 4 vCPUs (AMD EPYC).", "r²SCAN+rVV10 relaxation (8 atoms, 200 k-points, spin-polarised, 8 steps): 2.0 min on 16 vCPUs (AMD EPYC).", "r²SCAN+rVV10 single point with band energies, 4 runs (8 atoms, 200 k-points, spin-polarised): from 18 s (bands at 10 k-points) to 30 s (bands at 93 k-points) on 16 vCPUs (AMD EPYC), summing to 89 s.", "Together these used 3.5 vCPU-hours."]}}